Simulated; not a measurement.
{"formula": "MnRh6Pd", "space_group": "P4/mmm", "property": "magnetocrystalline anisotropy and orbital moments", "method": {"name": "r²SCAN with spin–orbit coupling, in the projected form, by second variation, summed by tetrahedra", "program": "dft", "known_error": "On 20 ferromagnetic metals in our tests, given their measured structures and orders, it had the measured easy direction for 16 and the anisotropy constant within a factor of two for 10, but another order can reverse its sign. r²SCAN has no unique form for spins that can tilt. On 60 random magnets with small cells, in the DFT code but with smearing, older PAW data and coarser k-meshes, the spin–orbit part in its multicollinear form, which we trust less, differed from the projected form's by a median of 21%, and had the other sign for 6. In the projected form, second variation came within 10% of self-consistent runs for 56 of the 58 of those that had both."}, "notes": ["In the calculated order, spins are opposed in all of the Mn–Mn pairs at 3.81 Å and in none at 5.39 Å. The real crystal's pattern can be another.", "The anisotropy is for 0 K, and includes the dipolar energy. We haven't tested the orbital moments against measurements.", "The remaining notes are on the crystal's structure and ground state.", "r²SCAN can give a metal moments that are too large, or that the real one lacks, and can choose the wrong order."], "values": {"anisotropy_constant_MJ_per_m3": 0.53, "anisotropy_energy_meV_per_magnetic_atom": 0.37, "easy_axis": "c", "direction_is_clear_of_the_k_point_error": true, "orbital_moments_μB": {"spins along c": {"Mn": 0.027, "Pd": 0.028}, "spins along a": {"Mn": 0.032, "Pd": 0.029}}}, "structure": {"cell": {"a": 3.811, "c": 7.629}, "sites": [["Mn", "1a", 0, 0, 0], ["Rh", "1c", 0.5, 0.5, 0], ["Rh", "1d", 0.5, 0.5, 0.5], ["Rh", "4i", 0, 0.5, 0.2454], ["Pd", "1b", 0, 0, 0.5]], "relaxed_in": "r²SCAN", "starting_structure": "a calculated one from the Alexandria database"}, "ground_state": {"method": "r²SCAN", "program": "dft", "energy_above_hull_meV_per_atom": 86, "magnetic_order": "antiferromagnetic"}, "notes_on_the_results": {"notes": ["Spin–orbit coupling is added to the collinear state by second variation. In r²SCAN the spin moments within atomic spheres are Mn ±3.63, Pd ±0.33 μB. The magnetic atoms are taken to be those of Mn.", "The easy axis is c. Spins at right angles to it, along a, cost 0.365 meV per magnetic atom more, so K = 0.53 MJ/m³, to within about 0.09 from the k-points and how they are summed.", "In meV per magnetic atom, the energy along a less that along c is made of +0.278 from spin–orbit coupling in second variation with smearing, +0.061 from removing the smearing and +0.026 from the dipolar fields between the atoms (without a sample's shape). Half the change in each element's spin–orbit energy is Mn −0.029, Rh +0.185, Pd +0.104. That splits what two elements cause together equally between them, and would add up to the first part if second order were exact.", "Orbital moments are means over a site's atoms, projected on orthogonalised (Löwdin) atomic orbitals, in second variation, and positive where parallel to the atom's spin.", "The dipolar part is summed over the spin density of the run without spin–orbit coupling. It leaves out each atom's field on itself, taking an atom to be all the points that lie nearest to it. With touching spheres as the atoms, it would be +0.025 meV per magnetic atom, in place of +0.026.", "In its projected form, r²SCAN sees the spin density only along the direction that is being tested, so a tilt of the spins away from that direction has no exchange field.", "The finest k-mesh has 1,960 points. The directions' energies are summed on it by tetrahedra, which have no smearing but converge more slowly with the k-mesh. The density, the spin and orbital moments and the elements' shares have a Gaussian smearing of 0.1 eV. The PAW data and the cutoff, of 528 eV, are the defaults of the DFT code."]}, "run_times": {"this_property": ["r²SCAN single point (16 atoms, 245 k-points, spin-polarised): 40 s on 8 vCPUs (Intel Xeon).", "NumPy and SciPy, dipolar sum over the spin density: 10 s on 8 vCPUs (Intel Xeon).", "r²SCAN single point with force-theorem magnetic anisotropy, continued from the converged state (16 atoms, 245 k-points, 1,960-point k-mesh for the non-self-consistent bands, spin-polarised): 11 min on 8 vCPUs (Intel Xeon).", "Together these used 93 vCPU-minutes."]}}